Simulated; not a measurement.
{"formula": "Ba6AuBi2I3", "space_group": "C2/m", "property": "magnetic ground state among collinear orders", "method": {"name": "r²SCAN+rVV10", "program": "dft", "known_error": "On insulators without a U in our tests, it told rightly whether a magnet has a net moment or is an antiferromagnet in 124 of 135, missed measured ordered moments by 0.4 μB on average, and gave an order to 9 of 22 that really have none. Its competing phases and elements may have used any of our builds. Put on one zero, their energies agreed within 0.13 meV per atom in nine of ten, but about one magnetic run in fifty ended in another state."}, "notes": ["The moments are spins alone, and a site's is that within a sphere whose radius is about 0.4 of its atom's shortest bond.", "A label such as Ba1 counts that element's sites, in the structure's order.", "The values leave out spin–orbit coupling.", "The ground state's band edges weren't searched for again with spin–orbit coupling, so its gap with that may be too wide. The ground state's two gaps alone don't show whether spin–orbit coupling has inverted the bands.", "Without spin–orbit coupling, the gap in r²SCAN+rVV10 of a compound of Pb, Bi or Po can be far wider than the real one, as it is in PbTe and Bi₂Te₃."], "caution": "Some of these results are doubtful; see the notes after them.", "structure": {"cell": {"a": 21.787, "b": 5.016, "c": 10.098, "beta": 104.92}, "sites": [["Ba", "4i", 0.1501, 0, 0.0905], ["Ba", "4i", 0.1733, 0, 0.5709], ["Ba", "4i", 0.5004, 0, 0.7729], ["Au", "2a", 0, 0, 0], ["Bi", "4i", 0.338, 0, 0.669], ["I", "2c", 0, 0, 0.5], ["I", "4i", 0.3261, 0, 0.1618]], "relaxed_in": "r²SCAN+rVV10", "starting_structure": "a calculated one from the Alexandria database"}, "values": {"magnetic_order": "antiferromagnetic", "kind_of_order_is_decided_in_this_method": true, "net_moment_μB_per_formula_unit": 0.0, "site_moments_μB": {"Ba1": [0.04, -0.04], "Au": [0.08, -0.08]}, "list_of_orders": [{"order": "the ground state's order", "energy_meV_per_magnetic_atom": -36}, {"order": "parallel spins", "energy_meV_per_magnetic_atom": 0}, {"order": "no moments", "energy_meV_per_magnetic_atom": 79}]}, "ground_state": {"method": "r²SCAN+rVV10", "program": "dft", "energy_above_hull_meV_per_atom": 29}, "notes_on_the_results": {"notes": ["By their coarse meshes of k-points, the list's energies can be several meV off.", "Spins are opposed in all of the Au–Au pairs at 5.02 Å. The spins form alternating (1 1 −1) layers, 4.5 Å apart.", "This is the lowest state found from seven collinear starts. The list's distances and energies, per Au, are from rougher runs with fewer k-points, on the structure relaxed from parallel spins. With the two compared states relaxed and with the full k-points, this state lies 49 meV per Au below parallel spins. Most of the moment lies outside the spheres of the atoms that count as magnetic, so these energies aren't couplings between those atoms' spins."]}}